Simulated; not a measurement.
{"formula": "HgZnTe2", "space_group": "Pmn2_1", "property": "piezoelectric response", "method": {"name": "r²SCAN+rVV10, from the Berry phases and stresses of strained cells, the Born charges and the vibrations at Γ, at 0 K, with the response to a field in r²SCAN", "program": "dft", "known_error": "In our tests of r²SCAN on three crystals like wurtzite, d₃₃ was 2 to 20% from the measured one, and a soft crystal's coefficients, or those whose electrons' and atoms' parts largely cancel, can be much further off."}, "notes": ["The coefficients are the independent ones of one domain, in Voigt's notation, with x along a and y in the plane of a and b. e is for a held strain, and d for a free crystal. Both change sign in the inverted crystal.", "The remaining notes are on the crystal's structure and ground state.", "The ground state's two gaps alone don't show whether spin–orbit coupling has inverted the bands.", "With spin–orbit coupling a gap in r²SCAN+rVV10 is usually too narrow, unless the bands are inverted, so it needn't be nearer the real one than the gap without."], "caution": "Some of these results are doubtful; see the notes after them.", "structure": {"cell": {"a": 4.439, "b": 8.916, "c": 6.302}, "sites": [["Hg", "2a", 0, 0.1388, 0], ["Zn", "2a", 0, 0.6185, -0.0003], ["Te", "2a", 0, 0.3907, 0.2679], ["Te", "2a", 0, 0.8652, 0.2264]], "relaxed_in": "r²SCAN+rVV10", "starting_structure": "a calculated one from the Alexandria database"}, "values": {"largest_longitudinal_e_C_per_m2": 0.09, "largest_longitudinal_d_pC_per_N": 2.4, "largest_shear_d_pC_per_N": 3.8, "size_of_hydrostatic_d_pC_per_N": 0.2, "largest_longitudinal_g_mV_m_per_N": 18.0, "largest_thickness_coupling_k2_percent": 0.1, "largest_shear_thickness_coupling_k2_percent": 0.2, "largest_clamped_film_e31f_C_per_m2": 0.11, "largest_harvesting_figure_GPa": 0.1, "e_C_per_m2": {"e15": -0.02, "e24": 0.09, "e31": -0.08, "e32": 0.02, "e33": 0.05}, "d_pC_per_N": {"d15": -0.6, "d24": 3.5, "d31": -2.3, "d32": -0.3, "d33": 2.5}, "elastic_constants_GPa": {"C11": 74.3, "C12": 24.9, "C13": 39.5, "C22": 79.0, "C23": 40.1, "C33": 62.2, "C44": 25.4, "C55": 25.9, "C66": 10.8}}, "ground_state": {"method": "r²SCAN+rVV10", "program": "dft", "energy_above_hull_meV_per_atom": 8, "magnetic_order": "none"}, "notes_on_the_results": {"notes": ["The longitudinal e is largest in size along (x, y, z) = (0.00, 0.75, 0.67), at +0.09 C/m². Of that, −0.85 comes from the electrons with the atoms held, and +0.94 from the atoms' shifts.", "A plate's most nearly longitudinal thickness vibration has a coupling k² of up to 0.1%, with the plate's normal along (x, y, z) = (0.00, 0.73, 0.68). Along it, the static permittivity with the cell held is 15.3, and the stiffness against stretching is 81 GPa. A shear thickness vibration's k² is up to 0.2%, with the normal along b. Its motion is along (x, y, z) = (0.00, 0.00, 1.00), with an e of 0.09 C/m² in size and a stiffness at zero field of 25.4 GPa. The static permittivity along that normal is 15.3.", "In a film that its substrate holds in the plane, the transverse coefficient e₃₁,f, which is the charge on its faces for a stretch in the plane, is up to 0.11 C/m² in size, with the film's normal along c. With that normal, e₃₁,f is −0.11 C/m² for a stretch along (x, y, z) = (1.00, 0.00, 0.00), against −0.01 for one across that. Of the −0.11, +0.74 comes from the electrons with the atoms held, and −0.85 from the atoms' shifts, to which the vibration at 132 cm⁻¹ (71% Te and 21% Hg, by kinetic energy) gives −0.44. The harvesting figure e₃₁,f²/ε is up to 0.10 GPa, with the normal along c, where the film's relative permittivity is 15.3.", "In size, the largest longitudinal d is 2.4 pC/N, along c. The largest voltage coefficient g of a plate with electrodes on its faces, which is d over the free crystal's permittivity, both along its normal, is 18.0 mV m/N, along c. The largest shear coefficient of any cut is 3.8 pC/N in size, with the field along (x, y, z) = (0.56, 0.00, 0.83), and the shear in a plane that contains the field. The hydrostatic coefficient, which is the polarisation that an equal pressure on all sides gives, is 0.2 pC/N in size. For a field along the polar axis, in whichever sense gives the larger result, the least of the three principal strain coefficients is −2.3 pC/N.", "No total e here reaches 0.1 C/m², and two programs' values can differ by 0.02 C/m², so e and the figures that follow from it are rough.", "The lowest vibration at Γ, at 17 cm⁻¹, is too near zero to tell whether the crystal would distort.", "Spin–orbit coupling may invert the bands, and these values, which leave it out, could then be far off.", "The remaining notes are on the crystal's structure and ground state.", "Another structure of this formula, one built by analogy in space group I-42d, lies 6 meV per atom below the crystal.", "In r²SCAN+rVV10, a gap as narrow as this crystal's is often half the real one, or less."]}, "run_times": {"this_property": ["r²SCAN+rVV10 finite-difference Γ-point phonons with their ground state (8 atoms, 144 k-points): 79 s on 16 vCPUs (AMD EPYC).", "r²SCAN DFPT permittivity and Born charges with their ground state (8 atoms, 144 k-points, further k-points of its own for the field's response): 94 s on 16 vCPUs (AMD EPYC).", "r²SCAN+rVV10 single point with Berry-phase polarisation (8 atoms, 350 k-points): 25 s on 4 vCPUs (AMD EPYC).", "r²SCAN+rVV10 single point with Berry-phase polarisation, 6 runs (8 atoms, 350 k-points): 16 to 26 s each on 16 vCPUs (AMD EPYC), summing to 1.9 min.", "Together these used 78 vCPU-minutes."]}}